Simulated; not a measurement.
{"material": "amorphous SiO₂/largely crystalline HfO₂ with an oxide layer of 50% Ag and 50% Dy", "family": "dipole layers between amorphous silica and largely crystalline hafnia", "design": {"dopant": "Ag", "codopant": "Dy", "share": 50}, "added_cations_1e14_per_cm2": {"Ag": 3.63, "Dy": 3.63}, "method": "Learned potentials made this structure. NEP89 quenched the two films, and PET-MAD relaxed them, and then, with every mass set to 25 u, melted the middle of the stack at 5000 K, held it at 3200 K for 4.5 ps, cooled it to 1400 K in 9 ps and then to 100 K, and relaxed it. r²SCAN in our DFT code at 500 eV (PAW, Γ point, dipole correction) then relaxed it for up to 12 steps, towards 0.12 eV/Å. Atoms tagged 0 stayed where the potentials put them, and those tagged 2 moved as one body. The undoped stacks' and crystalline oxides' values were calculated beforehand in our DFT code, with the same PAW files. A threshold shift is the vacuum step of a blank, which is the same stack with a layer of HfO₂, less this stack's. The learned potential is poor for open 4f shells, so it melted Y in place of Dy, and only the DFT relaxation tells the two apart. There Dy is trivalent, with its 4f electrons held in the core, so their levels are left out of the gap.", "check_against_measurements": "This method missed its check: for six elements, differences between mean shifts were 0.32 V off, where 0.25 was allowed and predicting no change gives 0.44. That supports a large change's direction, and not its size. The other quantities are unchecked. No measured shift was compared for Ag. Measured with Dy alone, in other stacks: about −0.25 V from a 1 nm cap, of which an unknown share reached the interface (Van Elshocht et al., Journal of Vacuum Science and Technology B 27, 209, 2009).", "limits": "There is no silicon channel, gate metal or fixed charge, and the layer was put at the interface by hand. The potentials have no explicit long-range electrostatics. PET-MAD's energies favour large dipoles more than r²SCAN's do, so it probably exaggerates differences between layers. The slab's free faces can set its gap. The melt's height is fixed by an assumed volume for each oxide, which the added thickness mostly repeats.", "note": "This is one small glass. Its step scatters from glass to glass by 0.6 to 1.2 V, depending on the layer, so only the mean of many is a prediction. A state's shares are as our DFT code divides it among the atoms, and another division would give other shares.", "caution": "Some of these results are doubtful; see the notes after them.", "zero_of_the_shifts": "The blank only adds HfO₂ to HfO₂, which should shift nothing, yet its vacuum step lies 0.26 ± 0.05 V from that of the stack with no layer, for an unknown cause. So the zero of these shifts is unsure by about that much, and those from the blank were mostly more negative than the measured ones.", "threshold_shift_of_all_cells_V": {"mean": -0.834, "standard_error": 0.084, "cells": 120, "mean_from_the_stack_with_no_layer": -0.566}, "r2SCAN": {"vacuum_step_hafnia_less_silica_eV": -1.023, "slab_gap_eV": 3.19, "highest_filled_state_shares": {"Si": 0.01, "O": 0.4, "Hf": 0.02, "Dy": 0.01, "Ag": 0.56}, "lowest_empty_state_shares": {"Si": 0.05, "O": 0.5, "Hf": 0.08, "Dy": 0.03, "Ag": 0.34}, "threshold_shift_V": -0.755, "largest_force_left_eV_per_angstrom": 0.12, "dopants": {"Ag": {"effective_coordination_number": 3.3, "oxygen_bond_angstrom": 2.274, "share_of_its_oxygens_on_Si": 0.69, "share_of_its_oxygens_on_Hf": 0.46}, "Dy": {"effective_coordination_number": 5.06, "oxygen_bond_angstrom": 2.239, "share_of_its_oxygens_on_Si": 0.52, "share_of_its_oxygens_on_Hf": 0.62}}, "Si_O_Si_bridges": 42, "oxygens_on_one_Si": 12, "O_O_bonds": 0}, "structure_from_the_learned_potentials": {"cell_angstrom": [10.5, 10.5, 29.0], "elements": "Si O O Si O O O O O O O O O O Si O O O O Si O Si O Si O O O Si O O Si O Si Si O O O O O Si O O Si Si Si Si Si O O O O O O Si Si O O O Si Si Si Si O O O O O O Si Si O O O O O Hf O O Hf Hf O O O Hf Hf O Hf O Hf O O Hf O O O O O O O O O O Hf Hf O Hf O Hf Hf Hf O O Hf O O O O O O O O Hf O O O O O O Hf O O Hf O Hf Hf O Hf O Hf Hf Hf O O O Dy Ag O O O Ag O Dy O O Dy O O Ag Ag Dy", "tags": "0110000011001011011111110101001001100110111010111110011011000011000001101222211212122212221112222212212111211111211122111211212112221111222121221111111111111111", "positions_angstrom": [[5.218, 5.362, 8.133], [1.539, 6.452, 13.738], [8.434, 3.794, 9.58], [4.324, 3.213, 6.244], [1.137, 1.319, 6.06], [6.629, 0.207, 6.263], [0.399, 10.289, 8.214], [4.559, 6.758, 7.574], [0.551, 4.318, 9.68], [1.166, 8.765, 10.071], [2.836, 3.386, 5.602], [2.194, 7.564, 6.79], [9.078, 8.859, 9.948], [7.838, 1.337, 8.38], [1.036, 2.798, 9.421], [9.561, 6.255, 10.178], [4.456, 1.588, 6.373], [7.524, 7.239, 11.291], [5.1, 7.283, 11.697], [2.295, 1.575, 12.096], [5.189, 5.406, 9.769], [4.626, 9.604, 9.457], [3.762, 10.013, 10.772], [8.992, 4.146, 15.065], [0.028, 6.51, 5.642], [1.626, 0.026, 11.99], [10.154, 7.907, 7.795], [9.071, 7.555, 11.003], [5.563, 3.87, 5.368], [4.366, 4.037, 7.667], [6.623, 4.357, 13.684], [4.326, 9.26, 6.422], [7.028, 4.199, 6.07], [9.593, 4.918, 9.281], [9.824, 8.074, 12.298], [3.38, 8.829, 8.786], [7.637, 2.713, 6.278], [5.928, 8.731, 9.78], [6.764, 2.777, 13.672], [1.472, 2.885, 6.339], [3.446, 5.531, 11.966], [6.519, 9.548, 12.222], [6.318, 8.274, 11.292], [0.607, 7.782, 6.472], [2.931, 6.706, 12.998], [0.201, 0.11, 6.593], [0.19, 1.793, 14.412], [10.167, 5.008, 15.839], [5.73, 4.878, 14.912], [8.095, 5.03, 14.052], [2.553, 8.148, 12.21], [1.792, 2.91, 7.93], [9.182, 0.542, 6.282], [4.979, 5.687, 11.363], [8.515, 2.133, 9.663], [9.522, 5.233, 7.691], [9.666, 2.998, 14.126], [1.999, 2.289, 10.642], [10.381, 8.952, 9.027], [7.81, 1.194, 6.778], [5.103, 0.162, 6.815], [3.623, 8.076, 7.361], [10.159, 1.907, 9.533], [7.8, 1.567, 10.986], [5.194, 0.178, 8.422], [0.514, 9.245, 5.758], [6.644, 5.122, 7.365], [0.252, 3.848, 5.866], [9.777, 5.136, 6.104], [2.288, 9.32, 11.101], [6.019, 4.826, 12.228], [8.309, 4.967, 5.382], [1.715, 4.11, 18.266], [5.231, 8.633, 21.807], [5.233, 5.914, 21.623], [1.735, 7.169, 23.204], [1.734, 5.915, 21.623], [5.605, 2.36, 18.285], [8.489, 6.362, 19.612], [5.229, 1.913, 23.196], [6.951, 10.439, 19.788], [3.48, 0.62, 23.561], [1.668, 9.961, 17.889], [6.98, 9.751, 22.093], [10.482, 4.506, 22.11], [1.729, 3.388, 21.814], [4.559, 6.038, 15.948], [6.978, 3.061, 23.63], [8.728, 1.914, 23.198], [8.731, 3.392, 21.817], [8.332, 2.508, 18.902], [3.639, 3.455, 17.864], [3.274, 1.873, 19.233], [6.98, 8.315, 23.626], [1.725, 0.665, 21.609], [8.735, 5.92, 21.629], [8.728, 0.666, 21.61], [1.733, 8.636, 21.806], [9.485, 7.675, 18.543], [10.479, 3.06, 23.632], [5.23, 0.663, 21.608], [1.577, 7.019, 17.9], [3.481, 4.503, 22.103], [1.684, 0.666, 19.567], [10.435, 5.101, 19.935], [5.205, 6.191, 19.471], [3.483, 8.317, 23.625], [1.848, 5.695, 19.501], [7.077, 3.75, 18.058], [10.274, 6.787, 17.024], [6.772, 7.349, 19.567], [3.609, 4.674, 19.924], [5.232, 7.167, 23.205], [5.719, 0.302, 14.587], [3.421, 7.205, 19.737], [3.459, 9.856, 19.958], [6.978, 0.619, 23.565], [3.485, 5.872, 23.577], [3.453, 2.344, 16.326], [9.074, 0.134, 17.387], [1.42, 2.15, 13.381], [3.482, 9.752, 22.089], [6.912, 4.76, 19.901], [8.654, 5.285, 17.915], [6.982, 5.872, 23.583], [5.322, 4.939, 17.761], [8.732, 8.638, 21.815], [10.457, 9.974, 20.05], [8.86, 0.591, 19.344], [5.232, 3.388, 21.811], [10.489, 5.873, 23.586], [1.728, 1.913, 23.197], [8.191, 3.357, 16.279], [5.086, 0.676, 19.303], [3.211, 8.567, 18.288], [10.12, 0.263, 14.274], [10.483, 9.754, 22.091], [10.477, 0.619, 23.566], [8.734, 7.17, 23.211], [0.299, 10.254, 16.414], [6.981, 4.506, 22.108], [0.21, 1.81, 19.096], [3.479, 3.061, 23.626], [10.486, 8.316, 23.625], [5.974, 1.201, 12.536], [5.265, 8.763, 14.17], [4.014, 7.024, 14.202], [3.822, 1.632, 12.52], [0.532, 1.828, 16.024], [1.903, 4.258, 14.588], [4.6, 7.433, 17.41], [10.214, 3.417, 17.821], [2.005, 9.826, 15.203], [4.511, 10.129, 17.669], [0.766, 8.585, 13.777], [3.095, 4.955, 16.353], [10.27, 8.312, 15.789], [7.499, 0.977, 15.741], [8.989, 0.044, 12.15], [3.849, 0.446, 15.677]]}, "structure_after_r2SCAN": {"cell_angstrom": [10.5, 10.5, 29.0], "elements": "Si O O Si O O O O O O O O O O Si O O O O Si O Si O Si O O O Si O O Si O Si Si O O O O O Si O O Si Si Si Si Si O O O O O O Si Si O O O Si Si Si Si O O O O O O Si Si O O O O O Hf O O Hf Hf O O O Hf Hf O Hf O Hf O O Hf O O O O O O O O O O Hf Hf O Hf O Hf Hf Hf O O Hf O O O O O O O O Hf O O O O O O Hf O O Hf O Hf Hf O Hf O Hf Hf Hf O O O Dy Ag O O O Ag O Dy O O Dy O O Ag Ag Dy", "tags": "0110000011001011011111110101001001100110111010111110011011000011000001101222211212122212221112222212212111211111211122111211212112221111222121221111111111111111", "positions_angstrom": [[5.218, 5.362, 8.133], [1.341, 6.552, 13.61], [8.411, 3.795, 9.56], [4.324, 3.213, 6.244], [1.137, 1.319, 6.06], [6.629, 0.207, 6.263], [0.399, 10.289, 8.214], [4.559, 6.758, 7.574], [0.532, 4.326, 9.677], [1.147, 8.758, 10.057], [2.836, 3.386, 5.602], [2.194, 7.564, 6.79], [9.032, 8.852, 9.882], [7.838, 1.337, 8.38], [1.019, 2.809, 9.418], [9.508, 6.256, 10.165], [4.456, 1.588, 6.373], [7.436, 7.227, 11.23], [4.989, 7.324, 11.655], [2.13, 1.613, 12.106], [5.133, 5.42, 9.753], [4.594, 9.639, 9.462], [3.692, 10.127, 10.735], [8.697, 4.26, 14.944], [0.028, 6.51, 5.642], [1.476, 0.08, 11.921], [10.154, 7.907, 7.795], [8.971, 7.558, 10.942], [5.563, 3.87, 5.368], [4.366, 4.037, 7.667], [6.299, 4.371, 13.685], [4.326, 9.26, 6.422], [7.028, 4.199, 6.07], [9.57, 4.913, 9.277], [9.677, 8.12, 12.241], [3.38, 8.829, 8.786], [7.637, 2.713, 6.278], [5.894, 8.792, 9.817], [6.508, 2.805, 13.613], [1.472, 2.885, 6.339], [3.22, 5.647, 11.796], [6.441, 9.529, 12.276], [6.244, 8.285, 11.314], [0.607, 7.782, 6.472], [2.744, 6.773, 12.89], [0.201, 0.11, 6.593], [-0.111, 1.946, 14.257], [9.853, 5.162, 15.696], [5.404, 4.821, 14.941], [7.736, 5.135, 13.983], [2.494, 8.271, 12.196], [1.792, 2.91, 7.93], [9.182, 0.542, 6.282], [4.792, 5.748, 11.309], [8.485, 2.142, 9.666], [9.522, 5.233, 7.691], [9.391, 3.166, 13.951], [2.017, 2.319, 10.627], [10.381, 8.952, 9.027], [7.81, 1.194, 6.778], [5.103, 0.162, 6.815], [3.623, 8.076, 7.361], [10.141, 1.916, 9.561], [7.698, 1.602, 10.96], [5.194, 0.178, 8.422], [0.514, 9.245, 5.758], [6.644, 5.122, 7.365], [0.252, 3.848, 5.866], [9.777, 5.136, 6.104], [2.229, 9.403, 11.071], [5.703, 4.831, 12.235], [8.309, 4.967, 5.382], [1.308, 4.293, 18.087], [4.766, 8.858, 21.575], [4.768, 6.139, 21.39], [1.27, 7.393, 22.972], [1.269, 6.14, 21.39], [5.177, 2.536, 18.047], [8.009, 6.592, 19.387], [4.764, 2.138, 22.964], [6.498, 10.637, 19.565], [3.015, 0.845, 23.328], [1.203, 10.126, 17.725], [6.516, 9.976, 21.861], [10.017, 4.731, 21.878], [1.264, 3.613, 21.582], [4.286, 6.163, 15.867], [6.513, 3.285, 23.398], [8.263, 2.138, 22.966], [8.266, 3.616, 21.585], [7.875, 2.722, 18.759], [3.231, 3.641, 17.687], [2.838, 2.063, 19.018], [6.516, 8.54, 23.394], [1.26, 0.889, 21.377], [8.27, 6.144, 21.397], [8.263, 0.891, 21.378], [1.268, 8.86, 21.574], [9.024, 7.904, 18.324], [10.014, 3.284, 23.4], [4.765, 0.887, 21.376], [1.118, 7.224, 17.669], [3.016, 4.728, 21.871], [1.231, 0.866, 19.345], [9.97, 5.305, 19.644], [4.756, 6.427, 19.257], [3.018, 8.541, 23.393], [1.42, 5.912, 19.265], [6.666, 3.927, 17.817], [9.811, 6.983, 16.829], [6.317, 7.588, 19.399], [3.178, 4.905, 19.704], [4.767, 7.392, 22.973], [5.499, 0.346, 14.53], [2.948, 7.429, 19.515], [3.016, 10.055, 19.713], [6.513, 0.843, 23.333], [3.02, 6.096, 23.345], [3.013, 2.59, 16.103], [8.694, 0.247, 17.231], [1.149, 2.267, 13.249], [3.017, 9.976, 21.857], [6.482, 4.983, 19.68], [8.149, 5.544, 17.659], [6.517, 6.097, 23.351], [4.923, 5.098, 17.622], [8.267, 8.862, 21.583], [10.002, 10.18, 19.834], [8.411, 0.806, 19.17], [4.767, 3.612, 21.579], [10.024, 6.097, 23.354], [1.263, 2.138, 22.965], [7.922, 3.485, 16.162], [4.634, 0.857, 19.042], [2.781, 8.776, 18.035], [9.888, 0.397, 14.094], [10.018, 9.978, 21.859], [10.012, 0.843, 23.334], [8.269, 7.395, 22.979], [-0.086, 10.422, 16.221], [6.516, 4.73, 21.876], [-0.246, 2.015, 18.923], [3.014, 3.286, 23.394], [10.021, 8.541, 23.393], [5.822, 1.198, 12.501], [5.035, 8.808, 14.191], [3.847, 7.04, 14.072], [3.592, 1.546, 12.751], [0.192, 1.963, 15.869], [1.558, 4.37, 14.553], [4.251, 7.591, 17.306], [9.769, 3.692, 17.739], [1.75, 9.937, 15.142], [4.064, 10.335, 17.401], [0.614, 8.672, 13.693], [2.733, 5.233, 16.247], [9.909, 8.484, 15.571], [7.085, 0.404, 15.879], [8.802, -0.005, 12.07], [3.501, 0.741, 15.333]]}, "notes_on_the_results": {"known_limit": "Where our DFT code holds a lanthanide's 4f shell in the core, it uses pslibrary's PAW files with an added f projector. That projector was set by agreement with VASP, so a repeat in VASP isn't wholly independent. "}, "run_times": ["melt and quench of 2 cells with the learned potential PET-MAD, 64 runs (160 atoms): 2,062 to 4,887 s each on 4 vCPUs (AMD EPYC, Intel Xeon).", "r²SCAN relaxation in our DFT code, 120 runs (160 atoms): 135 to 909 s each on 16 vCPUs (AMD EPYC, Intel Xeon).", "HSE06 single point in our DFT code, 3 runs (160 atoms): 547 to 818 s each on 16 vCPUs (AMD EPYC)."]}